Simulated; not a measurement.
{"formula": "Sr4ScMoO8", "space_group": "P2/m", "property": "band gap and magnetic moments under pressure", "method": {"name": "r²SCAN+U (U = 2.7 eV on Mo), from cells of slightly less and more volume with the shape and atoms relaxed, at 0 K", "program": "dft", "known_error": "In our tests of r²SCAN on nine mostly stiff crystals without moments, the gap's dE/d ln V was on average 1.0 eV from the measured one and its dE/dP 7 meV per GPa, though a soft crystal's error per GPa can be many times that, and those tests say nothing of a magnet's slopes."}, "notes": ["The remaining notes are on the crystal's structure and ground state.", "The gap in r²SCAN+U may be too narrow, but a U on Mo or W can also open a gap in a crystal that is really a metal.", "r²SCAN+U can choose the wrong magnetic order, or give one to a crystal that really has none.", "A U can give moments to a compound with one d electron that really has none, as it does the metal SrVO₃, and VO₂, whose ions really pair.", "With a U, an order of the d orbitals can distort a crystal far more than it really does."], "caution": "Some of these results are doubtful; see the notes after them.", "structure": {"cell": {"a": 5.594, "b": 5.672, "c": 6.946, "beta": 113.46}, "sites": [["Sr", "2m", 0.3542, 0, 0.7046], ["Sr", "2n", 0.1491, 0.5, 0.2939], ["Sc", "1a", 0, 0, 0], ["Mo", "1e", 0.5, 0.5, 0], ["O", "2m", 0.1695, 0, 0.3297], ["O", "2n", 0.3419, 0.5, 0.6805], ["O", "4o", 0.2574, 0.2566, 0.9963]], "relaxed_in": "r²SCAN+U (U = 2.7 eV on Mo)", "starting_structure": "a guess, made by putting other elements into another crystal's structure, and relaxing or resizing it with learned potentials"}, "values": {"gap_slope_with_pressure_meV_per_GPa": null, "gap_slope_with_log_volume_eV": null, "least_direct_gap_slope_with_log_volume_eV": null, "log_moment_slope_with_log_volume": 0.18, "hydrostatic_bulk_modulus_GPa": 130}, "ground_state": {"method": "r²SCAN+U", "program": "dft", "energy_above_hull_meV_per_atom": 7, "band_gap_eV": 0.76, "magnetic_order": "antiferromagnetic", "kind_of_order_is_decided_in_this_method": false}, "notes_on_the_results": {"notes": ["With 2% less and more volume (steps of 0.02 in ln V), and the shape and atoms relaxed, in the same magnetic order, the pressure changes by +2.74 and −2.45 GPa, which is a bulk modulus of 130 GPa. Each 1% of volume changes a by 0.38%, b by 0.34% and c by 0.25%, and the angles too.", "The r²SCAN+U gap changes by −96 meV when squeezed and by +55 meV when stretched. Those make no single slope. The squeezed side alone gives a dE/d ln V of 4.82 eV and the stretched side 2.77, and neither counts as a result.", "The least direct gap changes by −109 meV when squeezed and by +200 meV when stretched. Those make no single slope. The squeezed side alone gives a dE/d ln V of 5.43 eV and the stretched side 10.01, and neither counts as a result.", "The integral of the spin density's size, which is 0.08 μB per atom, changes by −0.31% when squeezed and by +0.40% when stretched, so d ln m/d ln V is 0.18.", "Its elastic constants didn't settle whether the structure is mechanically stable, and these results are for it with its symmetry kept.", "The remaining notes are on the crystal's structure and ground state.", "The crystal's structure is within 0.1 Å of space group Cmmm.", "The crystal's relaxation began in space group Cmmm with 14 atoms in the primitive cell, and didn't keep that symmetry.", "The magnetic order is undecided, since the lowest states are too close to rank with confidence.", "The gap depends on the order: in r²SCAN+U and on the same k-points, another state, with a net moment of 1.0 μB per formula unit, has a gap that is 0.11 eV narrower."]}, "run_times": {"this_property": ["r²SCAN+U relaxation in a fixed cell, 9 runs (28 atoms, 100 k-points, spin-polarised): from 61 s (5 steps) to 2.3 min (7 steps) on 16 vCPUs (AMD EPYC), summing to 12 min.", "r²SCAN+U single point with band energies, 3 runs (28 atoms, 100 k-points, spin-polarised): from 33 s (bands at 28 k-points) to 37 s (bands at 43 k-points) on 16 vCPUs (AMD EPYC), summing to 1.7 min.", "Together these used 3.7 vCPU-hours."]}}